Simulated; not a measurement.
{"formula": "SrSb2O6", "space_group": "P-31m", "property": "Bader charges", "method": {"name": "r²SCAN, with Bader's analysis of the density", "program": "our DFT code", "known_error": "In our tests on over 100 crystals, our DFT code's and VASP's mean charges of an element differed by 0.01 e in the median, and by about 0.3 e at most, in perchlorates, where our DFT code's match a calculation with all the electrons."}, "notes": ["A Bader charge is not an oxidation state: in a salt it's usually smaller, and in an alloy it also counts how the atoms share the space.", "Our own script averages the atoms' charges, and gives any maximum of the density on a bond between two like atoms of a non-metal or metalloid to those atoms.", "The values leave out spin–orbit coupling.", "The remaining notes are on the crystal's structure and ground state.", "The gap in r²SCAN is typically 20 to 30% too narrow, by our tests."], "structure": {"cell": {"a": 5.291, "c": 5.397}, "sites": [["Sr", "1a", 0, 0, 0], ["Sb", "2d", "1/3", "2/3", 0.5], ["O", "6k", 0.3771, 0, 0.295]], "relaxed_in": "r²SCAN", "starting_structure": "a measured one from the Crystallography Open Database"}, "values": {"mean_charges_e": {"Sr": 1.72, "Sb": 3.05, "O": -1.3}, "mean_basin_volumes_Å3": {"Sr": 17.9, "Sb": 9.1, "O": 15.8}}, "ground_state": {"method": "r²SCAN", "program": "our DFT code", "energy_above_hull_meV_per_atom": 0, "magnetic_order": "none"}, "run_times": {"this_property": ["Our DFT code, r²SCAN single point with Bader charges (9 atoms, 7×7×7 k-mesh): 11 s on 4 vCPUs (AMD EPYC)."]}}